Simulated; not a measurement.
{"formula": "LaPdAuSi2", "space_group": "I-4m2", "property": "plasma frequency and Fermi velocity", "method": {"name": "r²SCAN", "program": "The DFT code and BoltzTraP2 26.3.1", "known_error": "In our tests on 28 metals, its plasma frequencies missed the measured ones by 13% in the median and were mostly too high, most of all in the magnets Fe and FeSn, at 1.7 and 2.6 times the measured."}, "notes": ["BoltzTraP2 interpolated the bands from 180 irreducible k-points. The sums over the Fermi surface are at 300 K, without spin–orbit coupling. The plasma frequency is Drude's, unscreened. All electrons are taken to have one mean free path λ, which isn't calculated. Correlations that make electrons heavier are left out."], "values": {"plasma_frequency_eV": 5.31, "rms_fermi_velocity_1e5_m_per_s": 7.57, "resistivity_times_mean_free_path_1e-16_ohm_m2": 13.5, "lowest_plasma_frequency_eV": 4.87, "highest_plasma_frequency_eV": 6.1, "resistivity_times_mean_free_path_along_best_axis_1e-16_ohm_m2": 10.1, "resistivity_times_mean_free_path_along_worst_axis_1e-16_ohm_m2": 16.3}, "structure": {"cell": {"a": 4.322, "c": 10.116}, "sites": [["La", "2a", 0, 0, 0], ["Pd", "2c", 0, 0.5, 0.25], ["Au", "2d", 0, 0.5, 0.75], ["Si", "4e", 0, 0, 0.3821]], "relaxed_in": "r²SCAN", "starting_structure": "a calculated one from the Open Quantum Materials Database"}, "ground_state": {"method": "r²SCAN", "program": "dft", "energy_above_hull_meV_per_atom": 0, "magnetic_order": "none"}, "notes_on_the_results": {"notes": ["The plasma frequency is 4.87 eV in the ab plane and 6.10 along c, with a root mean square of 5.31. On their own k-mesh, these sums have 0.36 states per eV and atom at the Fermi level.", "The resistivity times λ is 16.3 × 10⁻¹⁶ Ω m² in the ab plane and 10.1 along c, with a harmonic mean of 13.5."]}, "run_times": {"this_property": ["r²SCAN single point with band energies, 3 runs (5 atoms, 512 k-points): from 15 s (bands at 180 k-points) to 33 s (bands at 320 k-points) on 4 vCPUs (AMD EPYC), summing to 64 s.", "BoltzTraP2, band interpolation and Boltzmann transport, 2 runs (5 atoms, 3 bands): 7 s (89 irreducible k-points) and 7 s (180 irreducible k-points) on 4 vCPUs (AMD EPYC).", "Together these used 5.2 vCPU-minutes."]}}